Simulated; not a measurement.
{"formula": "Y5Mg4Ru", "space_group": "P4/mmm", "property": "magnetic moments under pressure", "method": {"name": "r²SCAN, from cells of slightly less and more volume with the shape and atoms relaxed, at 0 K", "program": "dft", "known_error": "In our tests of r²SCAN on three strongly magnetic metals, the net moment's fall with pressure was within 12% of the measured one in two of them, but three times too small in YFe₂, and in 29 crystals whose d ln m/d ln V was 1 or more, another meta-GGA found no magnetic order in half, and typically differed by a factor of two in the rest."}, "caution": "Some of these results are doubtful; see the notes after them.", "structure": {"cell": {"a": 3.584, "c": 20.176}, "sites": [["Y", "1a", 0, 0, 0], ["Y", "2g", 0, 0, 0.2071], ["Y", "2g", 0, 0, 0.4209], ["Mg", "2h", 0.5, 0.5, 0.1035], ["Mg", "2h", 0.5, 0.5, 0.3109], ["Ru", "1d", 0.5, 0.5, 0.5]], "relaxed_in": "r²SCAN", "starting_structure": "a calculated one from the Alexandria database"}, "values": {"log_moment_slope_with_log_volume": null, "hydrostatic_bulk_modulus_GPa": 48.5}, "ground_state": {"method": "r²SCAN", "program": "dft", "energy_above_hull_meV_per_atom": 22, "magnetic_order": "ferromagnetic", "kind_of_order_is_decided_in_this_method": false}, "notes_on_the_results": {"notes": ["With 2% less and more volume (steps of 0.02 in ln V), and the shape and atoms relaxed, in the same magnetic order, the pressure changes by +1.02 and −0.92 GPa, which is a bulk modulus of 48.5 GPa. Each 1% of volume changes a by 0.14% and c by 0.73%.", "The integral of the spin density's size, which is 0.08 μB per atom, changes by +7.85% when squeezed and by −25.13% when stretched. Those make no single slope, as where the spin state changes. The squeezed side alone gives a d ln m/d ln V of −3.93 and the stretched side −12.57, and neither counts as a result.", "The remaining notes are on the crystal's structure and ground state.", "The magnetic order is undecided, since the lowest states are too close to rank with confidence. DFT often gives a metal weak moments that the real one lacks, so this one's may not be real."]}, "run_times": {"this_property": ["r²SCAN relaxation in a fixed cell, 7 runs (10 atoms, 392 k-points, spin-polarised): from 15 s (1 step) to 95 s (3 steps) on 16 vCPUs, summing to 5.2 min."]}}